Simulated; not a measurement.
{"formula": "Sc4PtAu3", "space_group": "Pmm2", "property": "relaxed structure and formation energy", "method": {"name": "r²SCAN", "program": "our DFT code", "known_error": "On alloys and other crystals with few anions or none in our tests, it missed measured formation enthalpies by 0.05 eV per atom and volumes by 1.5% on average. Its competing phases and elements may have used any of our builds. Put on one zero, their energies agreed within 0.13 meV per atom in nine of ten, but about one magnetic run in fifty ended in another state."}, "notes": ["A learned potential took the relaxation's first steps, and DFT finished it. No distortion of lower symmetry was looked for, except any that an order of spins or orbitals brings, so the crystal may be unstable against one.", "The values with spin–orbit coupling rest on a further run, with no atom moved. All the others leave it out. In our tests on six compounds, our DFT code and VASP differed by 0.01 eV per atom on average in the coupling's effect on the formation energy.", "The hull is built from a list of measured and predicted phases of these elements, in the same method. Most of those were relaxed by a learned potential and then loosely by DFT, which in a few left the potential's cell as it was.", "In our tests the cohesive energies of 22 transition metals missed by 0.4 eV per atom on average, and a compound carries its elements' errors in proportion.", "The states at the Fermi level are averaged over about 0.1 eV.", "A label such as Sc1 counts that element's sites, in the structure's order.", "The formation energy is relative to hcp Sc (ferromagnetic in r²SCAN, unlike the real metal; the moments lower that metal by about 40 meV per Sc atom), fcc Pt and fcc Au."], "caution": "Some of these results are doubtful; see the notes after them.", "structure": {"cell": {"a": 3.4, "b": 4.468, "c": 10.328}, "sites": [["Sc", "1a", 0, 0, 0], ["Sc", "1b", 0, 0.5, 0.2931], ["Sc", "1c", 0.5, 0, 0.5177], ["Sc", "1d", 0.5, 0.5, 0.7897], ["Pt", "1a", 0, 0, 0.7393], ["Au", "1b", 0, 0.5, 0.5617], ["Au", "1c", 0.5, 0, 0.2404], ["Au", "1d", 0.5, 0.5, 0.0618]], "relaxed_in": "r²SCAN", "before_relaxation": {"source": "a guess, made by putting other elements into another crystal's structure, and relaxing or resizing it with learned potentials", "space_group": "Pmm2", "cell": {"a": 3.397, "b": 4.483, "c": 10.303}, "sites": [["Sc", "1a", 0, 0, 0], ["Sc", "1b", 0, 0.5, 0.2926], ["Sc", "1c", 0.5, 0, 0.5178], ["Sc", "1d", 0.5, 0.5, 0.7887], ["Pt", "1a", 0, 0, 0.7383], ["Au", "1b", 0, 0.5, 0.5616], ["Au", "1c", 0.5, 0, 0.2386], ["Au", "1d", 0.5, 0.5, 0.0627]]}}, "values": {"formation_energy_eV_per_atom": -0.971, "energy_above_hull_meV_per_atom": 4, "cohesive_energy_eV_per_atom": 4.98, "band_gap_eV": 0.0, "states_at_fermi_level_per_eV_per_atom": 0.75, "unenhanced_sommerfeld_coefficient_mJ_per_K2_per_mol_of_atoms": 1.77, "density_g_per_cm3": 10.22, "volume_Å3_per_atom": 19.61, "magnetic_order": "none", "formation_energy_with_spin_orbit_eV_per_atom": -1.001, "band_gap_with_spin_orbit_eV": 0.0, "states_at_fermi_level_with_spin_orbit_per_eV_per_atom": 0.69, "dimensions_of_bonding": 3, "is_polar": true, "nearest_neighbours_Å": {"Sc–Pt": 2.69, "Sc–Au": 2.77}, "neighbours": {"Sc1": "1 Pt at 2.69 Å, 6 Au (4 at 2.88 and 2 at 3.01 Å) and 6 Sc (2 at 3.40 and 4 at 3.55 Å)", "Sc2": "7 Au (1 at 2.77, 4 at 2.86 and 2 at 2.93 Å) and 6 Sc (2 at 3.40 and 4 at 3.64 Å)", "Sc3": "5 Au (4 at 2.84 and 1 at 2.86 Å), 2 Pt at 2.85 Å and 8 Sc (2 at 3.40, 2 at 3.59 and 4 at 3.64 Å)", "Sc4": "3 Au (1 at 2.81 and 2 at 2.90 Å), 4 Pt at 2.86 Å and 8 Sc (2 at 3.40, 4 at 3.55 and 2 at 3.59 Å)", "Pt": "7 Sc (1 at 2.69, 2 at 2.85 and 4 at 2.86 Å) and 2 Au at 2.89 Å", "Au1": "7 Sc (1 at 2.77, 4 at 2.84 and 2 at 2.90 Å) and 2 Pt at 2.89 Å", "Au2 and Au3": "7 Sc at 2.81 to 3.01 Å and 4 Au (2 at 2.90 and 2 at 3.40 Å)"}, "shortest_distances_of_other_pairs_Å": {"Pt–Pt": 3.4}, "lowest_mixture_of_other_formulas": [{"formula": "ScAu", "space_group": "Cmcm", "share_of_atoms": 0.75, "formation_energy_eV_per_atom": -0.86, "structure_is_by_analogy": true}, {"formula": "ScPt", "space_group": "Cmcm", "share_of_atoms": 0.25, "formation_energy_eV_per_atom": -1.32, "structure_is_from": "OQMD"}], "energy_above_that_mixture_meV_per_atom": 4}, "notes_on_the_results": {"notes": ["The ScAu in the mixture lies 5 meV per atom below a measured form, which is in space group Pm-3m (COD 1510291).", "The ScPt in the mixture lies 15 meV per atom below a measured form, which is in space group Pm-3m (COD 1523662).", "Learned potentials relaxed some other structures of this formula and put them higher, and DFT didn't calculate them, so one may still be lower. The nearest is in space group Pmmm, and is estimated to lie about 5 meV per atom higher.", "The relaxed crystal is itself among the listed phases, one built by analogy with a form of Ba₄PtAu₃.", "No lower state came from starting with parallel or opposed spins."]}, "run_times": {"relaxation_and_ground_state": ["The learned potential PET-MAD, first guess at the structure, which DFT may not use (8 atoms): 9 s on 4 vCPUs (AMD EPYC).", "Our DFT code, r²SCAN single point, 13 runs (8 atoms): from 12 s (210 k-points, light settings) to 36 s (576 k-points) on 4 vCPUs (AMD EPYC), summing to 5.1 min.", "Our DFT code, r²SCAN relaxation, 2 runs (8 atoms): 12 s (252 k-points, 5 steps) and 18 s (576 k-points, 4 steps) on 16 vCPUs (AMD EPYC).", "Our DFT code, r²SCAN single point with band energies (8 atoms, 288 k-points, bands at 267 k-points): 14 s on 16 vCPUs (AMD EPYC).", "Our DFT code, r²SCAN single point with density of states (8 atoms, 120 k-points, 960-point k-mesh for the density of states): 25 s on 4 vCPUs (AMD EPYC).", "Our DFT code, r²SCAN+SOC single point with density of states (8 atoms, 120 k-points, 960-point k-mesh for the density of states): 29 s on 16 vCPUs (AMD EPYC).", "Together these used 42 vCPU-minutes."]}}